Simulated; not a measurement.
{"formula": "LaCu2Sn2", "space_group": "P4/nmm", "property": "Bader charges", "method": {"name": "r²SCAN, with Bader's analysis of the density", "program": "our DFT code", "known_error": "In our tests on over 100 crystals, our DFT code's and VASP's mean charges of an element differed by 0.01 e in the median, and by about 0.3 e at most, in perchlorates, where our DFT code's match a calculation with all the electrons."}, "notes": ["Sites are numbered by element in the order of the structure's list, and are given only where an element's atoms differ by 0.05 e or more.", "A Bader charge is not an oxidation state: in a salt it's usually smaller, and in an alloy it also counts how the atoms share the space.", "Our own script averages the atoms' charges, and gives any maximum of the density on a bond between two like atoms of a non-metal or metalloid to those atoms.", "Electrons between the atoms, as in an electride, count as an atom's unless the density has a maximum there.", "The values leave out spin–orbit coupling."], "caution": "The crystal's structure or ground state is in some doubt; see the notes after the results.", "structure": {"origin_choice": 2, "cell": {"a": 4.51, "c": 10.561}, "sites": [["La", "2c", 0.25, 0.25, 0.2389], ["Cu", "2a", 0.75, 0.25, 0], ["Cu", "2c", 0.25, 0.25, 0.6333], ["Sn", "2b", 0.75, 0.25, 0.5], ["Sn", "2c", 0.25, 0.25, 0.875]], "relaxed_in": "r²SCAN", "starting_structure": "a measured one from the Crystallography Open Database"}, "values": {"mean_charges_e": {"La": 1.51, "Cu": -0.42, "Sn": -0.33}, "charges_of_unlike_sites_e": {"Cu1": -0.37, "Cu2": -0.48, "Sn1": -0.22, "Sn2": -0.44}, "mean_basin_volumes_Å3": {"La": 23.5, "Cu": 16.9, "Sn": 25.0}}, "ground_state": {"method": "r²SCAN", "program": "our DFT code", "energy_above_hull_meV_per_atom": 0, "magnetic_order": "none"}, "notes_on_the_results": {"notes": ["The remaining notes are on the crystal's structure and ground state.", "Learned potentials relaxed some other structures of this formula and put them higher, and DFT didn't calculate them, so one may still be lower."]}, "run_times": {"this_property": ["Our DFT code, r²SCAN single point with Bader charges (10 atoms, 384 k-points): 38 s on 4 vCPUs (Intel Xeon)."]}}